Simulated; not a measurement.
{"formula": "PbO2", "space_group": "P4_2/mnm", "property": "Bader charges", "method": {"name": "r²SCAN, with Bader's analysis of the density", "program": "our DFT code", "known_error": "In our tests on over 100 crystals, our DFT code's and VASP's mean charges of an element differed by 0.01 e in the median, and by about 0.3 e at most, in perchlorates, where our DFT code's match a calculation with all the electrons."}, "notes": ["A Bader charge is not an oxidation state: in a salt it's usually smaller, and in an alloy it also counts how the atoms share the space.", "Our own script averages the atoms' charges, and gives any maximum of the density on a bond between two like atoms of a non-metal or metalloid to those atoms.", "Electrons between the atoms, as in an electride, count as an atom's unless the density has a maximum there.", "The values leave out spin–orbit coupling."], "caution": "The crystal's structure or ground state is in some doubt; see the notes after the results.", "values": {"mean_charges_e": {"Pb": 2.2, "O": -1.1}, "mean_basin_volumes_Å3": {"Pb": 14.0, "O": 14.2}}, "structure": {"cell": {"a": 4.985, "c": 3.405}, "sites": [["Pb", "2a", 0, 0, 0], ["O", "4f", 0.3073, 0.3073, 0]], "relaxed_in": "r²SCAN", "starting_structure": "a measured one from the Crystallography Open Database"}, "ground_state": {"method": "r²SCAN", "program": "our DFT code", "energy_above_hull_meV_per_atom": 0, "magnetic_order": "none"}, "notes_on_the_results": {"notes": ["The remaining notes are on the crystal's structure and ground state.", "The ground state's bands, in r²SCAN, touch or overlap only slightly, and that functional can close a real gap."]}, "run_times": {"this_property": ["Our DFT code, r²SCAN single point with Bader charges (6 atoms, 980 k-points): 8 s on 4 vCPUs (AMD EPYC)."]}}